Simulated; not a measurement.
{"material": "amorphous SiO₂/largely crystalline HfO₂ with an oxide layer of 75% Ta and 25% Sc", "family": "dipole layers between amorphous silica and largely crystalline hafnia", "design": {"dopant": "Sc", "codopant": "Ta", "share": 75}, "added_cations_1e14_per_cm2": {"Sc": 1.81, "Ta": 5.44}, "method": "Learned potentials made this structure. NEP89 quenched the two films, and PET-MAD relaxed them, and then, with every mass set to 25 u, melted the middle of the stack at 5000 K, held it at 3200 K for 4.5 ps, cooled it to 1400 K in 9 ps and then to 100 K, and relaxed it. r²SCAN at 500 eV (PAW, Γ point, dipole correction) then relaxed it for up to 12 steps, towards 0.12 eV/Å. Atoms tagged 0 stayed where the potentials put them, and those tagged 2 moved as one body. The undoped stacks' and crystalline oxides' values were calculated beforehand in the DFT code, with the same PAW files. A threshold shift is the vacuum step of a blank, which is the same stack with a layer of HfO₂, less this stack's.", "check_against_measurements": "This method missed its check: for six elements, differences between mean shifts were 0.32 V off, where 0.25 was allowed and predicting no change gives 0.44. That supports a large change's direction, and not its size. The other quantities are unchecked. Measured with Sc alone, in other stacks: −0.05 V for a whole film of its oxide, with fixed charge taken out (Adachi et al., ECS Transactions 11(4), 157, 2007).", "limits": "There is no silicon channel, gate metal or fixed charge, and the layer was put at the interface by hand. The potentials have no explicit long-range electrostatics. PET-MAD's energies favour large dipoles more than r²SCAN's do, so it probably exaggerates differences between layers. The slab's free faces can set its gap. The melt's height is fixed by an assumed volume for each oxide, which the added thickness mostly repeats.", "note": "This is one small glass. Its step scatters from glass to glass by 0.6 to 1.2 V, depending on the layer, so only the mean of many is a prediction. A state's shares are as the DFT code divides it among the atoms, and another division would give other shares.", "zero_of_the_shifts": "The blank only adds HfO₂ to HfO₂, which should shift nothing, yet its vacuum step lies 0.26 ± 0.05 V from that of the stack with no layer, for an unknown cause. So the zero of these shifts is unsure by about that much, and those from the blank were mostly more negative than the measured ones. This layer's mean shift is negative from the blank and positive from the stack with no layer, so the calculation doesn't show which way it moves a threshold.", "threshold_shift_of_all_cells_V": {"mean": -0.075, "standard_error": 0.071, "cells": 124, "mean_from_the_stack_with_no_layer": 0.193}, "r2SCAN": {"vacuum_step_hafnia_less_silica_eV": -2.333, "slab_gap_eV": 3.614, "highest_filled_state_shares": {"O": 0.96, "Si": 0.03, "Hf": 0.0, "Sc": 0.01, "Ta": 0.0}, "lowest_empty_state_shares": {"O": 0.38, "Si": 0.0, "Hf": 0.44, "Sc": 0.0, "Ta": 0.18}, "threshold_shift_V": 0.504, "largest_force_left_eV_per_angstrom": 0.098, "dopants": {"Sc": {"effective_coordination_number": 4.44, "oxygen_bond_angstrom": 2.04, "share_of_its_oxygens_on_Si": 0.44, "share_of_its_oxygens_on_Hf": 0.22}, "Ta": {"effective_coordination_number": 5.07, "oxygen_bond_angstrom": 1.937, "share_of_its_oxygens_on_Si": 0.26, "share_of_its_oxygens_on_Hf": 0.48}}, "Si_O_Si_bridges": 43, "oxygens_on_one_Si": 10, "O_O_bonds": 0}, "structure_from_the_learned_potentials": {"cell_angstrom": [10.5, 10.5, 29.0], "elements": "O O Si O O Si O O O O Si Si O Si O O Si Si Si O Si O O O Si Si O O O O Si Si O O O O Si O O O O O Si O Si Si O Si O O O O Si O O O O O O O O Si O Si Si Si O O Si O O O O O Hf O O O O O O Hf Hf Hf Hf O Hf Hf O O O O O O O Hf O Hf O O O O O O Hf O Hf Hf O O Hf O Hf O O O O O Hf Hf Hf O O Hf O O O Hf O O O Hf Hf O O Hf O O O O Hf Hf O O Sc Ta O O O Ta O O O O Ta Ta O O O Sc Ta O O O O O Ta O O O", "tags": "10011100110111100111001010010100011010000001010000110001011001111111010121122121211112211111222221211221122211222122111111112222111221221211222211111111111111111111111111", "positions_angstrom": [[9.799, 5.463, 10.828], [4.109, 6.675, 7.204], [1.584, 4.051, 7.727], [8.691, 10.064, 13.321], [7.221, 6.106, 10.78], [0.019, 4.091, 10.276], [2.352, 7.379, 5.45], [8.678, 5.124, 7.344], [3.483, 1.297, 10.299], [9.164, 3.482, 9.468], [1.629, 8.667, 6.171], [8.429, 5.531, 11.686], [3.12, 7.535, 12.779], [2.197, 8.634, 9.299], [6.297, 9.768, 12.001], [1.655, 8.47, 7.797], [7.398, 9.168, 8.26], [3.213, 6.823, 11.343], [6.855, 10.478, 10.664], [4.375, 0.595, 12.879], [3.836, 0.393, 6.029], [2.869, 3.189, 7.259], [4.179, 4.889, 13.819], [0.127, 3.354, 7.563], [3.942, 4.319, 12.29], [7.943, 5.652, 5.98], [7.91, 9.407, 5.16], [1.216, 9.611, 10.093], [6.96, 10.434, 7.34], [2.229, 7.27, 10.138], [5.672, 6.67, 7.623], [6.789, 10.482, 5.719], [5.194, 10.15, 5.479], [3.671, 9.311, 9.352], [5.939, 9.604, 14.577], [5.534, 3.272, 6.385], [0.854, 10.092, 11.574], [0.074, 8.82, 5.683], [6.182, 8.06, 8.319], [6.534, 6.389, 6.292], [7.602, 4.289, 5.108], [2.514, 9.981, 5.777], [3.943, 3.288, 6.029], [9.244, 2.002, 13.31], [9.007, 8.393, 5.886], [5.848, 0.128, 13.326], [3.984, 0.674, 7.634], [2.973, 6.073, 6.198], [8.116, 2.613, 7.01], [3.692, 1.853, 5.275], [2.79, 5.277, 11.684], [1.366, 4.334, 9.344], [9.042, 3.619, 7.858], [3.614, 4.779, 5.375], [7.008, 1.477, 5.074], [3.274, 2.86, 12.424], [8.846, 6.849, 5.333], [4.699, 6.802, 10.63], [6.64, 1.522, 13.711], [8.65, 8.45, 7.484], [5.913, 5.393, 8.592], [4.191, 0.332, 9.201], [7.7, 1.214, 11.269], [8.905, 0.804, 12.286], [3.306, 1.323, 11.924], [5.757, 5.623, 10.278], [9.273, 4.087, 14.47], [5.19, 4.36, 11.2], [7.038, 2.917, 5.844], [7.813, 9.525, 9.766], [1.665, 5.462, 6.949], [5.735, 0.463, 9.628], [0.441, 6.073, 23.919], [4.21, 3.062, 16.393], [3.421, 6.196, 18.296], [8.081, 7.814, 21.91], [5.361, 0.819, 22.105], [6.677, 4.041, 15.105], [8.125, 2.562, 23.865], [2.063, 2.295, 19.851], [0.436, 2.573, 23.924], [8.968, 5.869, 18.52], [0.742, 7.854, 19.797], [1.254, 4.22, 19.968], [4.941, 4.8, 15.778], [0.434, 9.575, 23.926], [6.833, 4.313, 23.492], [5.941, 7.849, 20.01], [9.87, 9.575, 20.338], [0.682, 7.429, 14.787], [4.573, 9.555, 20.25], [1.932, 9.631, 19.851], [8.081, 4.311, 21.907], [8.125, 9.559, 23.871], [5.36, 4.318, 22.102], [1.583, 7.824, 23.496], [0.11, 0.821, 22.108], [0.818, 0.773, 20.077], [2.831, 7.83, 21.91], [2.939, 4.262, 18.76], [7.136, 9.453, 19.87], [8.081, 0.81, 21.912], [5.36, 7.822, 22.104], [9.968, 2.472, 20.309], [3.231, 2.389, 17.917], [0.108, 7.823, 22.11], [4.245, 2.569, 22.391], [6.832, 7.814, 23.495], [9.403, 2.156, 16.482], [4.678, 6.104, 20.269], [1.581, 0.823, 23.5], [8.13, 6.058, 23.865], [9.496, 2.568, 22.394], [7.621, 1.171, 18.788], [5.684, 2.567, 23.919], [2.876, 9.575, 23.87], [10.335, 4.32, 18.558], [9.922, 6.18, 20.32], [6.014, 4.57, 19.623], [8.665, 9.703, 18.556], [9.081, 2.591, 18.41], [9.235, 5.781, 16.549], [0.513, 8.982, 12.689], [5.953, 0.759, 19.87], [2.832, 4.321, 21.906], [2.882, 6.074, 23.86], [2.879, 2.576, 23.868], [9.498, 6.067, 22.393], [1.887, 6.159, 19.81], [7.739, 4.064, 18.685], [7.197, 6.4, 19.469], [9.494, 9.57, 22.397], [6.83, 0.814, 23.497], [5.339, 2.687, 20.15], [5.688, 6.067, 23.916], [4.248, 6.07, 22.388], [4.874, 7.91, 18.298], [0.11, 4.318, 22.108], [10.192, 0.66, 18.373], [2.241, 7.949, 18.162], [1.586, 4.321, 23.494], [4.244, 9.571, 22.395], [5.683, 9.566, 23.923], [2.831, 0.828, 21.913], [2.453, 6.44, 14.33], [3.37, 9.547, 18.321], [1.436, 2.738, 17.195], [0.977, 5.091, 14.194], [1.171, 1.761, 14.667], [0.593, 1.302, 16.322], [2.232, 0.414, 17.533], [1.933, 0.584, 12.235], [7.721, 4.118, 12.247], [10.069, 0.491, 11.262], [5.776, 8.596, 16.157], [9.947, 8.989, 14.33], [4.042, 9.314, 16.504], [0.44, 3.241, 11.552], [7.277, 9.099, 17.192], [0.49, 3.226, 13.477], [7.692, 3.165, 13.834], [5.757, 6.84, 15.711], [9.74, 7.899, 18.398], [5.234, 5.062, 17.902], [8.844, 6.287, 13.043], [3.223, 5.972, 16.276], [9.749, 6.009, 14.762], [4.577, 0.755, 18.432], [10.407, 10.0, 15.826], [8.726, 7.782, 14.96]]}, "structure_after_r2SCAN": {"cell_angstrom": [10.5, 10.5, 29.0], "elements": "O O Si O O Si O O O O Si Si O Si O O Si Si Si O Si O O O Si Si O O O O Si Si O O O O Si O O O O O Si O Si Si O Si O O O O Si O O O O O O O O Si O Si Si Si O O Si O O O O O Hf O O O O O O Hf Hf Hf Hf O Hf Hf O O O O O O O Hf O Hf O O O O O O Hf O Hf Hf O O Hf O Hf O O O O O Hf Hf Hf O O Hf O O O Hf O O O Hf Hf O O Hf O O O O Hf Hf O O Sc Ta O O O Ta O O O O Ta Ta O O O Sc Ta O O O O O Ta O O O", "tags": "10011100110111100111001010010100011010000001010000110001011001111111010121122121211112211111222221211221122211222122111111112222111221221211222211111111111111111111111111", "positions_angstrom": [[9.793, 5.534, 10.744], [4.109, 6.675, 7.204], [1.584, 4.051, 7.727], [8.724, 10.259, 13.29], [7.208, 6.191, 10.738], [0.015, 4.153, 10.231], [2.352, 7.379, 5.45], [8.678, 5.124, 7.344], [3.502, 1.421, 10.245], [9.163, 3.501, 9.468], [1.629, 8.667, 6.171], [8.435, 5.626, 11.614], [3.153, 7.675, 12.683], [2.174, 8.694, 9.289], [6.347, 9.877, 11.999], [1.655, 8.47, 7.797], [7.398, 9.168, 8.26], [3.221, 6.906, 11.279], [6.883, 10.544, 10.632], [4.412, 0.749, 12.81], [3.836, 0.393, 6.029], [2.869, 3.189, 7.259], [4.24, 5.022, 13.726], [0.127, 3.354, 7.563], [3.938, 4.408, 12.235], [7.943, 5.652, 5.98], [7.91, 9.407, 5.16], [1.161, 9.679, 10.033], [6.96, 10.434, 7.34], [2.196, 7.324, 10.11], [5.672, 6.67, 7.623], [6.789, 10.482, 5.719], [5.194, 10.15, 5.479], [3.642, 9.375, 9.41], [5.952, 9.819, 14.544], [5.534, 3.272, 6.385], [0.849, 10.194, 11.511], [0.074, 8.82, 5.683], [6.182, 8.06, 8.319], [6.534, 6.389, 6.292], [7.602, 4.289, 5.108], [2.514, 9.981, 5.777], [3.943, 3.288, 6.029], [9.274, 2.178, 13.224], [9.007, 8.393, 5.886], [5.881, 0.302, 13.267], [3.984, 0.674, 7.634], [2.973, 6.073, 6.198], [8.116, 2.613, 7.01], [3.692, 1.853, 5.275], [2.788, 5.373, 11.652], [1.374, 4.376, 9.327], [9.042, 3.619, 7.858], [3.614, 4.779, 5.375], [7.008, 1.477, 5.074], [3.229, 2.966, 12.396], [8.846, 6.849, 5.333], [4.694, 6.845, 10.564], [6.667, 1.696, 13.645], [8.65, 8.45, 7.484], [5.913, 5.393, 8.592], [4.191, 0.38, 9.2], [7.717, 1.311, 11.19], [8.929, 0.969, 12.218], [3.311, 1.434, 11.865], [5.756, 5.664, 10.247], [9.347, 4.262, 14.384], [5.184, 4.401, 11.157], [7.038, 2.917, 5.844], [7.82, 9.553, 9.76], [1.665, 5.462, 6.949], [5.736, 0.496, 9.618], [0.496, 6.364, 23.724], [4.212, 3.3, 16.228], [3.45, 6.45, 18.13], [8.136, 8.105, 21.716], [5.416, 1.11, 21.911], [6.762, 4.211, 15.115], [8.181, 2.853, 23.67], [2.064, 2.59, 19.68], [0.491, 2.864, 23.73], [8.984, 6.14, 18.357], [0.788, 8.128, 19.612], [1.248, 4.52, 19.779], [5.009, 5.007, 15.638], [0.489, 9.866, 23.731], [6.889, 4.604, 23.297], [5.992, 8.136, 19.824], [9.89, 9.862, 20.148], [0.708, 7.608, 14.742], [4.596, 9.824, 20.042], [1.948, 9.903, 19.711], [8.136, 4.602, 21.712], [8.181, 9.85, 23.676], [5.416, 4.61, 21.907], [1.638, 8.115, 23.302], [0.166, 1.112, 21.914], [0.838, 1.056, 19.884], [2.886, 8.121, 21.715], [2.901, 4.537, 18.539], [7.168, 9.747, 19.7], [8.136, 1.101, 21.718], [5.416, 8.113, 21.909], [9.97, 2.751, 20.121], [3.193, 2.665, 17.722], [0.164, 8.114, 21.915], [4.3, 2.86, 22.197], [6.887, 8.105, 23.3], [9.374, 2.351, 16.284], [4.713, 6.398, 20.089], [1.636, 1.114, 23.305], [8.186, 6.349, 23.671], [9.552, 2.859, 22.199], [7.626, 1.45, 18.569], [5.74, 2.858, 23.724], [2.932, 9.866, 23.675], [10.356, 4.589, 18.359], [9.98, 6.429, 20.142], [6.05, 4.846, 19.472], [8.7, 9.972, 18.366], [9.095, 2.872, 18.204], [9.203, 5.986, 16.408], [0.487, 9.093, 12.627], [5.974, 1.051, 19.645], [2.887, 4.612, 21.711], [2.937, 6.365, 23.666], [2.934, 2.868, 23.673], [9.554, 6.358, 22.198], [1.93, 6.438, 19.662], [7.761, 4.333, 18.541], [7.23, 6.673, 19.318], [9.55, 9.861, 22.202], [6.885, 1.105, 23.302], [5.357, 2.962, 19.995], [5.743, 6.358, 23.721], [4.304, 6.361, 22.193], [4.938, 8.166, 18.103], [0.166, 4.609, 21.913], [10.198, 0.96, 18.213], [2.272, 8.214, 18.018], [1.641, 4.612, 23.3], [4.299, 9.862, 22.2], [5.739, 9.858, 23.728], [2.887, 1.119, 21.718], [2.471, 6.631, 14.237], [3.392, 9.822, 18.157], [1.403, 2.971, 16.97], [1.027, 5.265, 14.095], [1.157, 1.801, 14.509], [0.568, 1.465, 16.184], [2.2, 0.662, 17.412], [1.979, 0.626, 12.166], [7.729, 4.239, 12.224], [10.105, 0.652, 11.212], [5.772, 8.776, 16.084], [9.956, 9.161, 14.283], [4.02, 9.556, 16.364], [0.46, 3.329, 11.509], [7.298, 9.293, 17.075], [0.553, 3.385, 13.407], [7.752, 3.311, 13.824], [5.79, 7.04, 15.57], [9.767, 8.157, 18.24], [5.253, 5.299, 17.765], [8.886, 6.427, 12.933], [3.273, 6.219, 16.137], [9.79, 6.179, 14.634], [4.576, 1.047, 18.24], [10.31, 10.149, 15.854], [8.723, 7.944, 14.82]]}, "run_times": ["melt and quench of 2 cells with the learned potential PET-MAD, 64 runs (170 atoms): 2,195 to 5,505 s each on 4 vCPUs (AMD EPYC, Intel Xeon).", "r²SCAN relaxation, 126 runs (170 atoms): 146 to 971 s each on 16 vCPUs (AMD EPYC, Intel Xeon).", "HSE06 single point, 4 runs (170 atoms): 446 to 531 s each on 16 vCPUs (AMD EPYC)."]}